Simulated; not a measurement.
{"material": "amorphous Ge₃₅Ga₇Se₅₈", "family": "infrared chalcogenide glasses", "design": {"base": "Se", "second": "Ga", "second_percent": 7, "third": "Ge", "third_percent": 35, "fourth": null, "fourth_percent": 0}, "nominal_atomic_percent": {"Ga": 7.0, "Ge": 35.0, "Se": 58.0}, "method": "One cell of this glass, which learned potentials quenched from the melt and DFT then relaxed. One cell's values scatter about the glass's. The melts were cooled under a load, which was chosen to bring six trial glasses near their measured densities. So fast a quench leaves more disorder than a real glass has, and the composition may really crystallise or unmix. VASP then calculated the cells in r²SCAN+rVV10 at one k-point, without spin. A cell counts as relaxed if no force is over 0.15 eV/Å. A learned potential proposes how the ions follow a strain or a field, and directions in which it slides are pinned. That can leave one cell's modulus a fifth too high. The moduli are Voigt's averages, an upper bound. Neighbours are counted within 0.4 Å of the sum of their covalent radii but not across four-membered rings, and their means are over the atoms. The mean bond length averages each kind of bond's median. The formation energy is from the elements' crystals and molecules, whose runs had their own cutoff and k-meshes, with no correction. The electrons' responses are plain r²SCAN's. The spectrum is of independent electrons on a finer mesh, with the empty bands raised by HSE06's shift. Tauc's line is fitted where α is 100,000 to 400,000 per cm. The index is at 1550 nm, from that spectrum alone. The index leaves out the defects' absorption, below the Tauc gap or under 0.25 eV in r²SCAN. A nearly gapless cell's index can be a fifth from the others'.", "check_against_measurements": {"summary": "Against measurements on chalcogenide films and glasses, this method's mean error, and its root-mean-square error in a change, were: density 3% low and 4% (32 cases, and 1 with no value); Young's modulus 14% low and 20% (32 cases); index 7% high and 11% (18 cases); dielectric constant κ 4% high and 24% (8 cases, and 2 with no value); Tauc gap 22% low and 29% (27 cases). Over amorphous materials of all sorts, they were 1% high and 2% for 50 bond lengths, and 1% high and 13% for 53 coordination numbers. Between like materials the Tauc gap did no better than predicting no change. There were too few cases to judge dielectric constant κ. No formation energy or thermal conductivity was compared.", "properties": {"density": {"bar": "met", "least_change_taken_as_resolved": "10%"}, "Young's modulus": {"bar": "missed, with an error in a change of 20%, against a bar of 13% and 44% for predicting no change", "least_change_taken_as_resolved": "22%"}, "refractive index": {"bar": "missed, with an error in a change of 11%, against a bar of 3.5% and 22% for predicting no change", "least_change_taken_as_resolved": "13%"}, "mean bond length": {"bar": "missed, with an error in a change of 2.7% among films, against a bar of 2% and 22% for predicting no change", "least_change_taken_as_resolved": "4%"}, "mean coordination number": {"bar": "missed, with an error in a change of 13% (15% among films), against a bar of 10% and 69% for predicting no change", "least_change_taken_as_resolved": "17%"}}, "failed": {"Tauc gap, between like materials": "an error in a change of 29%, against a bar of 9% and 24% for predicting no change"}}, "atoms_in_the_cell": {"Ga": 8, "Ge": 35, "Se": 58}, "density_g_per_cm3": 4.574, "youngs_modulus_gpa": 27.54, "mean_coordination": 2.931, "mean_bond_length_angstrom": 2.442, "formation_energy_ev_per_atom": -0.245, "static_dielectric_constant": 15.293, "refractive_index": 2.894, "tauc_gap_ev": 1.222, "bulk_modulus_gpa": 19.663, "shear_modulus_gpa": 10.872, "electronic_dielectric_constant": 8.089, "hse06_gap_between_levels_at_gamma_ev": 1.301, "failures": [], "structure_from_the_learned_potential": {"cubic_cell_side_angstrom": 14.003, "positions_angstrom": {"Ga": [[2.784, 8.267, 2.433], [8.197, 6.652, 11.07], [10.487, 12.468, 8.318], [9.775, 3.052, 2.033], [7.417, 13.44, 8.526], [11.872, 12.579, 4.584], [0.555, 0.112, 12.517], [13.156, 3.641, 7.315]], "Ge": [[2.69, 9.189, 10.039], [3.847, 1.352, 13.48], [12.176, 7.147, 11.453], [4.901, 9.682, 4.714], [0.668, 1.296, 4.968], [11.132, 6.51, 8.013], [1.69, 10.856, 13.699], [9.118, 1.852, 7.219], [2.225, 7.573, 12.957], [4.993, 5.497, 3.541], [10.479, 10.866, 2.375], [4.142, 10.113, 13.239], [4.08, 13.071, 4.303], [9.87, 7.787, 0.235], [8.036, 4.87, 5.089], [8.783, 13.612, 0.669], [11.708, 13.354, 11.832], [11.88, 9.187, 5.809], [10.686, 1.747, 5.292], [3.303, 2.406, 2.942], [10.785, 6.229, 4.389], [0.646, 5.739, 10.157], [2.489, 8.708, 6.556], [0.86, 12.981, 2.357], [0.447, 7.193, 6.557], [5.283, 13.517, 0.768], [6.43, 9.292, 2.627], [10.287, 5.398, 0.317], [6.852, 4.618, 9.119], [7.237, 12.41, 11.537], [13.666, 2.39, 10.595], [8.688, 10.436, 10.532], [5.613, 3.094, 11.581], [2.519, 3.817, 12.684], [10.676, 1.642, 12.561]], "Se": [[13.181, 12.459, 13.529], [12.764, 10.854, 3.053], [0.974, 8.678, 0.942], [12.36, 12.187, 6.897], [0.924, 9.545, 11.63], [3.97, 11.986, 2.182], [8.644, 2.506, 4.066], [4.754, 8.371, 0.976], [5.128, 3.111, 9.068], [9.801, 7.722, 6.294], [6.555, 6.928, 9.316], [4.47, 5.137, 12.233], [8.283, 4.169, 0.586], [12.001, 3.564, 9.429], [11.718, 4.475, 1.974], [4.661, 3.898, 1.733], [10.709, 0.972, 1.051], [9.722, 8.594, 2.51], [6.167, 11.503, 13.612], [2.049, 1.173, 1.354], [0.763, 5.643, 12.896], [2.816, 13.667, 12.063], [7.802, 7.952, 13.065], [7.961, 0.49, 12.627], [11.775, 3.994, 5.413], [11.714, 8.808, 13.237], [8.705, 4.248, 7.58], [9.561, 12.285, 4.016], [8.391, 11.223, 8.084], [4.774, 8.111, 6.544], [1.595, 3.358, 4.279], [5.662, 4.367, 5.502], [1.083, 5.062, 7.309], [5.295, 11.8, 5.833], [13.533, 13.988, 10.191], [7.994, 4.156, 11.179], [2.788, 6.919, 9.509], [4.831, 1.275, 4.396], [1.818, 3.279, 10.171], [1.71, 13.093, 4.879], [2.172, 10.511, 8.112], [9.78, 11.513, 0.164], [13.941, 1.379, 7.153], [13.013, 0.518, 3.391], [13.397, 2.27, 12.96], [5.653, 13.369, 10.074], [11.144, 5.015, 12.188], [7.167, 0.683, 6.557], [13.233, 7.3, 4.488], [12.997, 8.365, 8.056], [9.581, 0.595, 9.262], [7.121, 13.945, 2.278], [6.874, 6.856, 3.084], [10.162, 7.728, 9.987], [11.109, 11.409, 10.467], [4.833, 9.603, 11.016], [2.772, 6.303, 3.778], [2.419, 9.895, 4.33]]}}, "structure_relaxed_by_dft": {"cubic_cell_side_angstrom": 14.074, "positions_angstrom": {"Ga": [[2.692, 8.372, 2.561], [8.261, 6.721, 11.025], [10.71, 12.404, 8.417], [9.792, 3.265, 2.107], [7.585, 13.286, 8.568], [11.952, 12.6, 4.654], [0.64, 0.146, 12.55], [13.236, 3.586, 7.257]], "Ge": [[2.832, 9.278, 10.238], [3.993, 1.366, 13.614], [12.243, 7.237, 11.436], [4.632, 9.773, 4.825], [0.677, 1.235, 4.95], [10.934, 6.412, 7.821], [1.744, 10.894, 13.885], [9.3, 1.618, 7.223], [2.232, 7.641, 13.174], [5.031, 5.566, 3.673], [10.569, 11.119, 2.244], [4.207, 10.084, 13.423], [4.039, 13.12, 4.32], [9.871, 7.948, 0.153], [7.957, 4.517, 5.316], [8.845, 13.894, 0.582], [11.781, 13.481, 11.999], [11.874, 8.977, 5.563], [10.937, 1.829, 5.335], [3.379, 2.421, 2.97], [9.21, 6.407, 4.142], [0.618, 5.708, 9.905], [2.546, 8.34, 7.214], [0.644, 12.9, 2.343], [0.439, 7.185, 6.456], [5.366, 13.531, 0.758], [6.241, 9.671, 2.836], [10.325, 5.574, 0.362], [6.847, 4.616, 9.145], [7.383, 12.447, 11.628], [13.777, 2.463, 10.625], [9.042, 10.434, 10.779], [5.675, 3.241, 11.674], [2.507, 3.948, 12.726], [10.896, 1.866, 12.633]], "Se": [[13.376, 12.587, 13.633], [12.88, 10.966, 3.003], [0.917, 8.714, 0.988], [12.531, 12.114, 6.908], [1.029, 9.56, 11.77], [4.121, 11.979, 2.225], [8.756, 2.416, 4.139], [4.761, 8.438, 1.193], [5.155, 3.083, 9.104], [9.535, 7.793, 6.209], [6.642, 6.936, 9.215], [4.454, 5.306, 12.22], [8.277, 4.381, 0.676], [12.134, 3.664, 9.445], [11.695, 4.709, 2.096], [4.865, 3.925, 1.882], [10.756, 1.201, 1.033], [9.734, 8.886, 2.375], [6.27, 11.497, 13.718], [2.282, 1.09, 1.372], [0.746, 5.769, 12.809], [2.905, 13.799, 12.14], [7.777, 7.956, 13.053], [7.916, 0.576, 12.631], [11.757, 4.125, 5.5], [11.705, 8.941, 13.179], [8.722, 4.096, 7.62], [9.66, 12.414, 3.998], [8.645, 11.083, 8.281], [4.802, 8.114, 6.536], [1.543, 3.305, 4.209], [5.579, 4.38, 5.667], [1.114, 5.04, 7.266], [5.097, 11.863, 5.98], [13.621, 0.067, 10.268], [8.094, 4.235, 11.163], [2.864, 7.029, 9.356], [4.817, 1.233, 4.488], [1.856, 3.352, 10.178], [1.66, 13.097, 4.839], [2.305, 10.485, 8.285], [9.914, 11.82, 0.035], [14.042, 1.336, 7.155], [13.022, 0.491, 3.421], [13.516, 2.335, 13.021], [5.784, 13.301, 10.075], [11.179, 5.143, 12.3], [7.444, 0.343, 6.492], [13.453, 7.286, 4.407], [12.885, 8.244, 7.881], [9.729, 0.456, 9.313], [7.228, 14.016, 2.252], [6.89, 7.084, 3.217], [10.187, 7.766, 9.9], [11.431, 11.475, 10.588], [4.969, 9.413, 11.244], [2.79, 6.304, 3.796], [2.282, 9.927, 4.354]]}}, "run_times": ["melt and quench on a learned NEP in LAMMPS, and an anneal on PET-MAD-S 1.6, 6 runs (96 to 101 atoms): 868 to 971 s each on 4 vCPUs (Intel Xeon).", "r²SCAN+rVV10 relaxation in VASP, 6 runs (96 to 101 atoms): 441 to 1,536 s each on 16 vCPUs (AMD EPYC, Intel Xeon).", "r²SCAN response to a field in VASP, 4 runs (96 to 101 atoms): 1,133 to 2,380 s each on 16 vCPUs (AMD EPYC, Intel Xeon).", "r²SCAN+rVV10 force constants in VASP, 4 runs (96 to 101 atoms): 408 to 703 s each on 16 vCPUs (AMD EPYC, Intel Xeon).", "r²SCAN+rVV10 elastic constants in VASP, 6 runs (96 to 101 atoms): 659 to 1,231 s each on 16 vCPUs (AMD EPYC, Intel Xeon).", "HSE06 levels in VASP, 4 runs (96 to 101 atoms): 119 to 208 s each on 16 vCPUs (AMD EPYC, Intel Xeon).", "r²SCAN optical spectrum in VASP, 4 runs (96 to 101 atoms): 327 to 1,011 s each on 16 vCPUs (AMD EPYC, Intel Xeon)."]}